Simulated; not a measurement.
{"formula": "ScPaSe4", "space_group": "C2/m", "property": "relaxed structure and formation energy", "method": {"name": "r²SCAN+rVV10", "program": "dft", "known_error": "On compounds of Pa to Cm in our tests, with or without rVV10, it missed over 50 measured formation enthalpies by 0.07 to 0.08 eV per atom and 147 volumes by 2.2% on average. Its competing phases and elements may have used any of our builds. Put on one zero, their energies agreed within 0.13 meV per atom in nine of ten, but about one magnetic run in fifty ended in another state."}, "notes": ["A learned potential took the relaxation's first steps, and DFT finished it. No distortion of lower symmetry was looked for, except any that an order of spins or orbitals brings, so the crystal may be unstable against one.", "The values with spin–orbit coupling rest on a further run, with no atom moved. All the others leave it out. With Pa to Cm we haven't tested the coupling's effect on the formation energy against measurement, and it can differ much between functionals and between programs.", "The hull is built from a list of measured and predicted phases of these elements, in the same method. Most of those were relaxed by a learned potential and then loosely by DFT, which in a few left the potential's cell as it was.", "In our tests the cohesive energies of 22 transition metals missed by 0.4 eV per atom on average, and a compound carries its elements' errors in proportion.", "In our tests the cohesive energies of Th to Cm missed by up to 1 eV per atom.", "A label such as Se1 counts that element's sites, in the structure's order.", "Our list of phases has no other structure of this formula, so none was compared.", "Few compounds of Pa have been made, so a missing competing phase is likelier than usual.", "Protactinium has no stable isotope, so this crystal is radioactive.", "The gap in r²SCAN+rVV10 is typically 20 to 30% too narrow, by our tests.", "With spin–orbit coupling a gap in r²SCAN+rVV10 is usually too narrow, so it needn't be nearer the real one than the gap without."], "values": {"formation_energy_eV_per_atom": -1.673, "energy_above_hull_meV_per_atom": 22, "cohesive_energy_eV_per_atom": 5.32, "band_gap_eV": 1.15, "gap_is_direct": false, "least_direct_gap_eV": 1.16, "density_g_per_cm3": 5.82, "volume_Å3_per_atom": 28.15, "magnetic_order": "none", "formation_energy_with_spin_orbit_eV_per_atom": -1.688, "band_gap_with_spin_orbit_eV": 1.02, "least_direct_gap_with_spin_orbit_eV": 1.07, "dimensions_of_bonding": 2, "is_polar": false, "nearest_neighbours_Å": {"Sc–Se": 2.71, "Pa–Se": 2.73}, "neighbours": {"Sc": "6 Se (2 at 2.71 and 4 at 2.74 Å) [ScSe₆ octahedron, angles 85 to 95°]", "Pa": "6 Se (2 at 2.73 and 4 at 2.79 Å) [PaSe₆ octahedron]", "Se1": "1 Sc at 2.71 Å and 2 Pa at 2.79 Å", "Se2": "1 Pa at 2.73 Å and 2 Sc at 2.74 Å"}, "shortest_distances_of_other_pairs_Å": {"Sc–Pa": 3.95}, "lowest_mixture_of_other_formulas": [{"formula": "Pa2Se5", "space_group": "C2/c", "share_of_atoms": 0.583, "formation_energy_eV_per_atom": -1.496, "structure_is_from": "Alexandria"}, {"formula": "Sc2Se3", "space_group": "Fddd", "share_of_atoms": 0.417, "formation_energy_eV_per_atom": -1.976, "structure_is_from": "the Materials Project"}], "energy_above_that_mixture_meV_per_atom": 22}, "structure": {"cell": {"a": 14.081, "b": 4.045, "c": 6.788, "beta": 119.09}, "sites": [["Sc", "2a", 0, 0, 0], ["Pa", "2d", 0, 0.5, 0.5], ["Se", "4i", 0.1251, 0, 0.7967], ["Se", "4i", 0.38, 0, 0.7167]], "relaxed_in": "r²SCAN+rVV10", "before_relaxation": {"source": "a calculated one from the Alexandria database", "space_group": "C2/m", "cell": {"a": 15.044, "b": 4.079, "c": 6.833, "beta": 116.27}, "sites": [["Sc", "2a", 0, 0, 0], ["Pa", "2d", 0, 0.5, 0.5], ["Se", "4i", 0.1144, 0, 0.7811], ["Se", "4i", 0.3902, 0, 0.7307]]}}, "notes_on_the_results": {"notes": ["Through its 6 Se, Sc shares edges with 2 Sc and 4 Pa. Through its 6 Se, Pa shares edges with 4 Sc and 2 Pa.", "The strongest bonds, judged by their lengths, form layers, and the shortest contact between those is Se–Se at 3.83 Å.", "The formation energy is relative to hcp Sc (ferromagnetic in r²SCAN+rVV10, unlike the real metal; the moments lower that metal by about 40 meV per Sc atom), tetragonal Pa and trigonal Se.", "No moments survive from a start with parallel spins.", "The band gap is indirect, from the zone-boundary point k = (1, 0, −0.5) to the zone-boundary point k = (0, 0, 0.5). The least direct gap lies at the zone-boundary point k = (1, 0, −0.5). Here k is in the reciprocal axes of the conventional cell."]}, "run_times": {"relaxation_and_ground_state": ["The learned potential PET-MAD, first guess at the structure, which DFT may not use (6 atoms): 12 s on 4 vCPUs (AMD EPYC).", "r²SCAN+rVV10 single point, 2 runs (6 atoms): 8 s (45 k-points) and 14 s (48 k-points, spin-polarised) on 4 vCPUs (Intel Xeon).", "r²SCAN+rVV10 relaxation, 2 runs (6 atoms): 11 s (60 k-points, 4 steps) and 29 s (48 k-points, 9 steps) on 4 vCPUs.", "r²SCAN+rVV10 relaxation (6 atoms, 243 k-points, 3 steps): 10 s on 16 vCPUs (Intel Xeon).", "r²SCAN+rVV10 single point with band energies, 2 runs (6 atoms, 60 k-points): 11 s (bands at 33 k-points) and 18 s (bands at 106 k-points) on 4 vCPUs (Intel Xeon).", "r²SCAN+rVV10+SOC single point with band energies, 2 runs (6 atoms, 45 k-points): 6 s (with a search for the band edges over many further k-points) and 9 s (bands at 11 k-points) on 16 vCPUs.", "Together these used 14 vCPU-minutes."]}}